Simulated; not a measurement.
{"formula": "Rh6B2P", "space_group": "C2/m", "property": "electric field gradients and quadrupole couplings", "method": {"name": "r²SCAN", "program": "dft", "known_error": "In our tests on 74 crystals, 83 quadrupole couplings of various elements lay typically 10% from the measured ones, and within 25% four times in five, though small ones can be far off."}, "notes": ["The gradients are for atoms at rest. Vzz is the tensor's principal value of largest size. A coupling is the size of eQVzz/h, for the isotope's tabulated quadrupole moment Q (Stone, IAEA, INDC(NDS)-0833, 2021). A site's number counts its element's sites in the structure's order."], "caution": "Some of these results are doubtful; see the notes after them.", "values": {"sites": {"Rh1": {"Vzz_1e21_V_per_m2": -6.67, "asymmetry": 0.73}, "Rh2": {"Vzz_1e21_V_per_m2": -8.17, "asymmetry": 0.28}, "Rh3": {"Vzz_1e21_V_per_m2": -5.65, "asymmetry": 0.4}, "B": {"Vzz_1e21_V_per_m2": 0.72, "asymmetry": 0.23, "Vzz_axis": "at 67° to its shortest bond (to Rh)", "isotope": "11B", "quadrupole_coupling_size_MHz": 0.709, "highest_NQR_line_MHz": 0.357}, "P": {"Vzz_1e21_V_per_m2": 4.48, "asymmetry": 0.07}}}, "structure": {"cell": {"a": 7.926, "b": 3.415, "c": 8.624, "beta": 101.35}, "sites": [["Rh", "4i", 0.0093, 0, 0.2653], ["Rh", "4i", 0.3219, 0, 0.9057], ["Rh", "4i", 0.3353, 0, 0.4186], ["B", "4i", 0.3249, 0, 0.6586], ["P", "2a", 0, 0, 0]], "relaxed_in": "r²SCAN", "starting_structure": "a calculated one from the Alexandria database"}, "ground_state": {"method": "r²SCAN", "program": "dft", "energy_above_hull_meV_per_atom": 72, "magnetic_order": "none"}, "notes_on_the_results": {"notes": ["By Löwdin's projections, B's p orbital along the axis of Vzz holds 0.80 electrons, and the two across it 0.86 each on average. These counts move charge from anions to cations, so they compare only between sites with like neighbours, and to about 0.03 electron. In our tests an imbalance of under 0.2 electron followed the gradient poorly.", "At Rh1, Rh2, Rh3 and P, a coarser mesh of k-points may change the gradient by up to a quarter, or by 0.04 × 10²¹ V/m² where it is small."]}, "run_times": {"this_property": ["r²SCAN single point with electric field gradients, 2 runs (9 atoms): 21 s (1,600 k-points) and 27 s (3,600 k-points) on 16 vCPUs.", "r²SCAN single point (9 atoms, 882 k-points): 17 s on 16 vCPUs (Intel Xeon).", "Together these used 17 vCPU-minutes."]}}